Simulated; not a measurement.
{"formula": "MgFe2O4", "space_group": "Imma", "property": "the optical frequencies, with the atoms that move in each", "method": {"name": "lattice dynamics at Γ, starting from the crystal as relaxed in B3LYP", "program": "our DFT code", "run_in": "B3LYP", "as_run": ["Our DFT code calculated the vibrations at Γ by perturbation theory in B3LYP, for the relaxed crystal, in its magnetic order. The force constants come from a coarser k-mesh than usual, on which soft polar vibrations come out too soft."], "in_general": "The harmonic frequencies at the zone centre of the primitive cell are calculated in the ground state's own method and magnetic order, for a metal or an insulator. They leave out the longitudinal shift, anharmonicity and the rest of the zone, so they can't show that a crystal is stable. Against 15 or more crystals' measurements, r²SCAN's and HSE06's highest frequency was typically 2 or 3% off, more if soft. Our DFT code gives the force constants, or VASP the forces on displaced atoms, from which our own scripts take them. The scripts impose the crystal's symmetry and the acoustic sum rule, and find the modes.", "caveats": ["The real crystal is a cubic spinel that is mostly inverse, with Mg and Fe mixed on the octahedral sites. This is an ordered model of the wholly inverse one, in Imma, whose a and b axes lie at 45° to the cube's."]}, "notes": ["Our DFT code calculated the vibrations at Γ by perturbation theory in B3LYP, for the relaxed crystal, in its magnetic order. The force constants come from a coarser k-mesh than usual, on which soft polar vibrations come out too soft."], "values": {"lowest_optical_vibration_at_Γ_in_cm⁻¹": 128, "highest_vibration_at_Γ_without_the_longitudinal_shift_in_cm⁻¹": 692}, "structure": {"cell": {"a": 5.953, "b": 5.962, "c": 8.401}, "sites": [["Mg", "4a", 0, 0, 0], ["Fe", "4c", 0.25, 0.25, 0.25], ["Fe", "4e", 0, 0.25, 0.6194], ["O", "8h", 0, 0.0128, 0.2489], ["O", "8i", 0.2414, 0.25, 0.0121]], "relaxed_in": "B3LYP", "starting_structure": "a guess, made by putting its elements into the structure of NiFe2O4 from the Materials Project"}, "notes_on_the_results": {"notes": ["Optical vibrations at Γ in cm⁻¹, each with the element that has the largest share of its kinetic energy: 128 (90% Fe), 140 (76% Fe), 184 (59% Mg), 185 (93% Fe), 209 (75% Fe), 215 (76% Fe), 217 (78% Fe), 226 (72% Fe), 241 (47% Fe), 266 (61% Fe), 274 (61% Mg), 299 (79% O), 308 (100% O), 311 (99% O), 314 (100% O), 328 (100% O), 336 (99% O), 361 (62% O), 371 (63% O), 376 (70% O), 383 (75% O), 388 (53% O), 396 (49% Mg), 413 (58% Mg), 417 (44% Fe), 458 (82% O), 465 (80% O), 469 (80% O), 478 (69% Mg), 485 (99% O), 490 (87% O), 494 (92% O), 504 (81% O), 522 (85% O), 535 (97% O), 557 (97% O), 591 (96% O), 669 (99% O), 692 (100% O). In a polar crystal these are the transverse frequencies.", "Each element's frequency in cm⁻¹, if one of its atoms moved in every primitive cell, all in step, with the other atoms held, as a root mean square over sites and directions: Mg 346, Fe 274 and O 442. The root mean square of all the frequencies at Γ, with the three acoustic ones as zero, is 387 cm⁻¹."]}, "run_times": {"this_calculation": ["Our DFT code, B3LYP DFPT Γ-point phonons with their ground state (14 atoms, 3×3×3 k-mesh, spin-polarised): 11 min on 16 vCPUs (AMD EPYC)."]}}